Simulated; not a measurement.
{"formula": "CsMnBr3", "space_group": "P6_3/mmc", "property": "the elastic constants, and the bulk, shear and Young's moduli, in HSE06", "method": {"name": "small strains in HSE06, starting from the crystal as relaxed in HSE06", "program": "dft", "run_in": "HSE06", "as_run": ["The DFT code strained the relaxed crystal in HSE06. Its stresses aren't corrected for its coarse k-mesh, since r²SCAN may not hold this insulator's state."], "in_general": "The crystal is relaxed in HSE06, with D3 dispersion if its ground state is in HSE06+D3 or has layers, chains or molecules, and strained slightly along each independent direction, in its magnetic order. Each cell's atoms are relaxed on a coarse k-mesh, and r²SCAN's change of stress on a fine one corrects for that, except in magnetic, correlated or nearly gapless insulators. The moduli are Hill's means at 0 K. The DFT code relaxes the crystal and each strained cell's atoms, and gives the stresses. Our own scripts combine them and fit the constants."}, "notes": ["The DFT code strained the relaxed crystal in HSE06. Its stresses aren't corrected for its coarse k-mesh, since r²SCAN may not hold this insulator's state."], "caution": "Some of these results are doubtful; see the notes after them.", "structure": {"cell": {"a": 7.804, "c": 6.561}, "sites": [["Cs", "2c", "1/3", "2/3", 0.25], ["Mn", "2a", 0, 0, 0], ["Br", "6h", 0.8418, 0.6836, 0.25]], "relaxed_in": "HSE06", "starting_structure": "a measured one from the Crystallography Open Database"}, "values": {"bulk_modulus_in_HSE06_in_GPa": 12, "shear_modulus_in_HSE06_in_GPa": 4, "Young's_modulus_in_HSE06_in_GPa": 11}, "notes_on_the_results": {"notes": ["Elastic constants in GPa (atoms relaxed under strains of about 1%, x along a and y in the plane of a and b, averaged over magnetic domains): C₁₁ = 21.2, C₁₂ = 7.5, C₁₃ = 4.0, C₃₃ = 36.5, C₄₄ = 1.1.", "A polycrystal, by Hill's mean: bulk modulus 12.1 GPa, shear modulus 4.1 GPa, Young's modulus 11.1 GPa, Poisson's ratio 0.35. The crystal is so anisotropic that the mean is only a rough guide, since Reuss's and Voigt's bounds put the shear modulus between 2.2 and 6.0 GPa."]}, "run_times": {"this_calculation": ["HSE06 relaxation in a fixed cell for the elastic constants, 7 runs (20 atoms, 4 k-points, spin-polarised): from 5.2 min (5 steps) to 18 min (7 steps) on 16 vCPUs, summing to 72 min."]}}